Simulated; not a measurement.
{"material": "amorphous Al₃O₃N", "defect": "O vacancy", "method": "These results are calculated by density functional theory, in the hybrid HSE06 unless a key names another functional. The film is modelled by 6 periodic cells, with no surface, which were chosen from 12 for a low energy and a wide gap. First the learned potential PET-MAD-S 1.6 quenched them from the melt at about 60 K/ps, with springs to keep hot anions from pairing. r²SCAN then aged each by keeping whichever of over 100 local disturbances lowered it, and r²SCAN+rVV10 relaxed it to zero stress. Plain r²SCAN then relaxed its atoms once more. Each site is a random O atom of a cell. The film only relaxes about the defect, and isn't melted or annealed with it. The search can move the defect by a bond or more, and to another place at each charge. Our plane-wave PAW DFT code relaxed each charge at fixed volume and spin, first in r²SCAN (500 eV) from distorted starts and from the neighbouring charges' structures, and then in HSE06 (450 eV) from the best of those, at the k-point (¼, ¼, ¼), with Γ too for the band edges. Spin–orbit coupling and zero-point motion are left out. Charged cells have Kumagai and Oba's correction, and vertical levels that of Gake et al., both in our own code, with the film's dielectric constants from perturbation theory in r²SCAN, at Γ in one to three of its cells.", "known_error": "In our tests, mostly on vacancies, H and main-group guests in oxides and nitrides, a site's thermodynamic level in HSE06 moved by 0.05 eV in VASP at the same structures (root mean square), by 0.2 in a cell four times as large, and by 0.2 with 60% more starts, which moved a mean of six sites by 0.1. Most hardly moved, and a few by 1 eV or more. Those starts moved HSE06's vertical levels by 0.4 eV, and formation energies in both HSE06 and r²SCAN by 0.2, apart from two sites in Si₃N₄. Where we compared them, HSE06's gaps of such cells lay from about 1.5 eV under measured ones (SiO₂ and AlN) to about 1 over (Nb₂O₅), so whether a level near an edge is in a real film's gap isn't settled.", "check_against_measurements": "We found no measured level of an identified defect in an amorphous nitride. In HSE06, eleven vertical levels in amorphous oxides were 0.9 eV from measured absorption, photoemission and detrapping energies (root mean square), which misses our bar of 0.6, though an absorption also has the attraction that these leave out. The error in a change was 1.2 eV, against 2.1 for predicting none. HSE06's thermodynamic levels in two silicate glasses failed against redox potentials in melts: under 80% of pairs were in order, and changes were worse than predicting none. A melt compensates each charge and these cells don't, and the errors follow the defect's charge, by about 1 eV for each unit.", "definitions": "A level is the Fermi level at which two relaxed charges are equal in energy, whatever barrier lies between them. A vertical level keeps the atoms of its first charge, and has no attraction between electron and hole. Each method's edges are its own highest filled and lowest empty levels of the same cell with nothing added. They can be tail states, and they and the film's own traps can lie on the miscoordinated atoms that a fast quench leaves. U is the level at which a charge gains an electron less that at which it loses one. It is given only at sites where every carrier is on or beside the defect, so its mean needn't be the difference of the mean levels. A carrier counts as spread if under about half of it lies in a sphere of 15 atoms' volume. So small a cell can't hold a shallow, hydrogen-like state. A state with no unpaired electron is spin-restricted. Each method has its own state of each charge, which is the lowest that it found, except that one with a spread carrier has to be 0.7 eV lower to count, and one with a carrier trapped elsewhere 0.5 eV. Charges that weren't tried can be lower, as the film itself can trap further carriers. A bond is any contact within 0.45 Å of the covalent radii's sum that no third atom bridges at over 80°. Formation energies have the Fermi level at the method's own valence edge, and exchange atoms with O₂ molecules. They leave out what the glass itself gained, where undoing the defect shows a gain. That as first relaxed is of the vacancy where it was made, with no search. An atom's spin or share is that in its Voronoi cell.", "charges_tried": ["+2", "+1", "0", "−1", "−2"], "site": "6 of 6", "place_angstrom": [1.74, 1.57, 0.8], "bonds_of_the_O_that_was_there_in_r2scan": "Al at 1.76, Al at 1.78, Al at 1.92 Å", "the_host_cells_atoms_by_number_of_bonds_in_r2scan": {"Al": {"4": 30, "5": 16, "6": 2}, "N": {"3": 3, "4": 13}, "O": {"3": 41, "4": 7}}, "structure_before_relaxing_made_from_the_r2scan_host": {"lattice_angstrom": [[10.571, -0.073, -0.04], [-0.075, 10.86, 0.079], [-0.041, 0.079, 10.579]], "positions_angstrom": {"Al1": [8.94, 5.71, 9.36], "Al2": [2.01, 1.91, 4.9], "Al3": [0.2, 10.23, 4.51], "Al4": [6.07, 4.54, 8.64], "Al5": [5.34, 1.67, 9.8], "Al6": [-0.13, 4.74, 6.77], "Al7": [8.74, 5.24, 4.25], "Al8": [7.99, 3.13, 10.71], "Al9": [10.03, 6.71, 1.65], "Al10": [9.63, 2.26, 4.95], "Al11": [1.57, 8.31, 3.0], "Al12": [0.08, 1.65, 10.36], "Al13": [0.91, 4.6, 4.06], "Al14": [5.03, 9.9, 1.09], "Al15": [8.02, 10.0, 6.24], "Al16": [2.28, 0.01, 1.42], "Al17": [7.71, 8.81, 0.85], "Al18": [6.19, 1.69, 6.81], "Al19": [2.73, 2.69, -0.15], "Al20": [0.58, 1.85, 7.75], "Al21": [6.01, 4.5, 5.49], "Al22": [3.66, 4.23, 3.68], "Al23": [4.29, 7.11, 2.81], "Al24": [0.39, 4.37, 10.06], "Al25": [3.97, 7.96, 8.19], "Al26": [6.89, 2.9, 3.47], "Al27": [0.96, 7.15, 8.51], "Al28": [0.68, 9.63, 7.32], "Al29": [5.46, 6.88, 0.22], "Al30": [6.91, 6.31, 2.73], "Al31": [8.07, 0.53, 8.9], "Al32": [3.58, 2.64, 7.57], "Al33": [5.37, 4.1, 1.15], "Al34": [3.34, 5.34, 9.46], "Al35": [7.77, 6.62, 6.83], "Al36": [6.03, 8.68, 5.1], "Al37": [4.52, 1.37, 3.05], "Al38": [3.59, 10.78, 6.03], "Al39": [0.26, 7.02, 5.55], "Al40": [7.05, 8.45, 8.53], "Al41": [7.52, 11.0, 3.33], "Al42": [3.05, -0.09, 9.0], "Al43": [10.13, 9.89, 1.95], "Al44": [3.09, 5.43, 6.42], "Al45": [9.74, 9.33, 10.04], "Al46": [2.92, 8.38, 5.62], "Al47": [2.58, 8.2, 10.83], "Al48": [1.9, 5.64, 1.59], "N49": [0.14, 8.69, 8.81], "N50": [0.01, 5.43, 8.49], "N51": [9.47, 8.42, 1.13], "N52": [4.31, 8.11, 1.16], "N53": [7.45, 0.49, 7.2], "N54": [2.71, 7.12, 9.28], "N55": [7.9, 9.62, 9.66], "N56": [7.01, 4.77, 4.01], "N57": [1.32, 5.42, 5.65], "N58": [7.09, 8.33, 6.63], "N59": [5.13, 5.26, 10.09], "N60": [9.25, 6.0, 5.9], "N61": [1.43, 7.4, 1.42], "N62": [3.48, 4.44, 7.88], "N63": [2.2, 4.49, 0.18], "N64": [1.21, 10.09, 2.79], "O65": [1.08, 2.79, 9.23], "O66": [9.74, 1.16, 8.77], "O67": [9.87, 5.59, 0.27], "O68": [1.92, 9.99, 5.71], "O69": [6.73, 9.95, 1.81], "O70": [4.72, 3.17, 2.85], "O71": [8.3, 1.82, 3.95], "O72": [3.13, 5.62, 2.83], "O73": [9.85, 9.91, 6.1], "O74": [6.52, 5.28, 7.01], "O75": [3.47, 1.07, 4.45], "O76": [7.2, 1.65, 10.07], "O77": [4.47, 1.2, 6.82], "O78": [6.24, 2.77, 5.45], "O79": [7.74, 4.36, 9.42], "O80": [10.08, 2.88, 6.63], "O81": [7.02, 7.21, 0.99], "O82": [1.45, 0.26, 8.03], "O83": [3.75, 7.12, 6.61], "O84": [4.87, 10.8, 10.08], "O85": [4.46, 9.4, 5.41], "O86": [5.84, 7.48, 3.78], "O87": [4.27, 4.78, 5.21], "O88": [4.53, 2.68, 0.38], "O89": [7.04, 3.47, 1.54], "O90": [7.08, 10.03, 4.72], "O91": [3.51, 9.62, 7.82], "O92": [3.01, 7.87, 3.92], "O93": [5.48, 7.89, 9.13], "O94": [0.49, 5.39, 2.6], "O95": [2.13, 3.34, 3.87], "O96": [10.22, -0.06, 0.38], "O97": [9.8, 2.95, 0.26], "O98": [0.29, 8.17, 4.24], "O99": [2.08, 2.31, 6.61], "O100": [2.36, 9.97, 10.57], "O101": [8.01, 6.91, 8.58], "O102": [8.71, 6.39, 2.9], "O103": [9.22, 10.39, 3.33], "O104": [3.4, 1.7, 9.1], "O105": [0.41, 1.23, 4.7], "O106": [5.68, 2.77, 8.27], "O107": [5.38, 5.71, 2.01], "O108": [9.87, 3.87, 4.27], "O109": [1.27, 7.86, 6.74], "O110": [6.21, 1.24, 3.05], "O111": [3.98, 0.13, 1.93]}}, "gap_in_hse06_ev": 3.96, "gap_in_r2scan_ev": 3.12, "levels": [{"charges": "+2/+1", "above_valence_edge_in_hse06_ev": 3.08, "below_conduction_edge_in_hse06_ev": 0.89, "above_valence_edge_in_r2scan_ev": 2.31}, {"charges": "+1/0", "above_valence_edge_in_hse06_ev": 1.98, "below_conduction_edge_in_hse06_ev": 1.98, "above_valence_edge_in_r2scan_ev": 1.4}, {"charges": "0/−1", "above_valence_edge_in_hse06_ev": 4.26, "below_conduction_edge_in_hse06_ev": -0.3, "above_valence_edge_in_r2scan_ev": 3.57, "notes_on_hse06": ["Here it lies above the conduction edge, so charge −1 is at best metastable."]}, {"charges": "−1/−2", "above_valence_edge_in_hse06_ev": 4.16, "below_conduction_edge_in_hse06_ev": -0.2, "above_valence_edge_in_r2scan_ev": 3.59, "notes_on_hse06": ["Here it lies above the conduction edge, so charge −2 is at best metastable."]}, {"charges": "+2/0", "above_valence_edge_in_hse06_ev": 2.53, "below_conduction_edge_in_hse06_ev": 1.43, "above_valence_edge_in_r2scan_ev": 1.85}, {"charges": "0/−2", "above_valence_edge_in_hse06_ev": 4.21, "below_conduction_edge_in_hse06_ev": -0.25, "above_valence_edge_in_r2scan_ev": 3.58, "notes_on_hse06": ["Here it lies above the conduction edge, so charge −2 is at best metastable."]}], "vertical_levels": [{"from_charge": "+1", "to_charge": "+2", "above_valence_edge_in_hse06_ev": -0.05, "below_conduction_edge_in_hse06_ev": 4.01, "notes_on_hse06": ["Here it lies within the valence band."]}, {"from_charge": "+1", "to_charge": "0", "above_valence_edge_in_hse06_ev": 3.5, "below_conduction_edge_in_hse06_ev": 0.46}, {"from_charge": "0", "to_charge": "+1", "above_valence_edge_in_hse06_ev": 0.03, "below_conduction_edge_in_hse06_ev": 3.94}, {"from_charge": "−1", "to_charge": "0", "above_valence_edge_in_hse06_ev": 3.14, "below_conduction_edge_in_hse06_ev": 0.83}, {"from_charge": "−2", "to_charge": "−1", "above_valence_edge_in_hse06_ev": 2.74, "below_conduction_edge_in_hse06_ev": 1.23}], "u_by_charge_in_hse06_ev": {"+1": -1.09, "0": 2.28, "−1": -0.1}, "neutral_formation_energy_as_first_relaxed_in_hse06_ev": 6.42, "neutral_formation_energy_as_first_relaxed_in_r2scan_ev": 6.7, "states_in_hse06": [{"charge": "+2", "unpaired_electrons": 0, "lowest_of_the_charges_tried_at_fermi_levels": "below 2.53 eV", "formation_energy_in_hse06_ev": 0.94, "formation_energy_in_r2scan_ev": 2.52, "correction_included_in_hse06_ev": 0.68, "O_atoms_that_moved_over_1.2_angstrom_and_may_have_moved_the_defect": 2, "unpaired_electrons_tried_in_either_method": [0], "starts": {"HSE06": 1, "r²SCAN": 14}, "largest_force_ev_per_angstrom": 0.016, "relaxed_positions_of_atoms_that_moved_over_0.15_angstrom": {"Al12": [0.18, 1.74, 10.63], "Al17": [7.73, 8.69, 0.95], "Al20": [0.83, 2.02, 7.58], "Al31": [7.2, 0.16, 9.24], "Al32": [3.74, 2.62, 7.58], "Al40": [7.0, 8.31, 8.52], "Al42": [2.66, -0.08, 8.88], "N53": [7.42, 0.4, 7.44], "N55": [7.8, 9.4, 9.75], "O65": [0.89, 2.67, 9.24], "O66": [10.1, 0.08, 10.76], "O82": [1.13, 0.33, 8.0], "O84": [5.35, 10.83, 10.07], "O91": [3.36, 9.66, 7.87], "O96": [12.36, 1.52, 0.85], "O99": [2.25, 2.27, 6.54]}}, {"charge": "+1", "unpaired_electrons": 1, "carriers": "on or beside the defect", "formation_energy_in_hse06_ev": 4.02, "formation_energy_in_r2scan_ev": 4.83, "correction_included_in_hse06_ev": 0.15, "O_atoms_that_moved_over_1.2_angstrom_and_may_have_moved_the_defect": 1, "atoms_with_most_spin": [{"atom": "Al43", "spin": 0.37, "from_where_the_vacancy_was_made_angstrom": 3.3, "bonds": "O at 1.72, N at 1.81, N at 1.84 Å"}, {"atom": "Al12", "spin": 0.23, "from_where_the_vacancy_was_made_angstrom": 1.8, "bonds": "O at 1.76, O at 1.78, O at 1.84, O at 1.90 Å"}, {"atom": "O66", "spin": 0.1, "from_where_the_vacancy_was_made_angstrom": 3.3, "bonds": "Al at 1.76, Al at 1.83, Al at 1.89 Å"}], "unpaired_electrons_tried_in_either_method": [1], "starts": {"HSE06": 1, "r²SCAN": 28}, "largest_force_ev_per_angstrom": 0.04, "relaxed_positions_of_atoms_that_moved_over_0.15_angstrom": {"Al12": [0.06, 1.63, 10.57], "Al20": [0.92, 1.94, 7.65], "Al31": [7.94, 0.4, 9.07], "Al32": [3.79, 2.64, 7.57], "Al43": [10.13, 10.06, 1.95], "Al45": [9.61, 9.37, 9.85], "N51": [9.5, 8.63, 1.04], "N53": [7.63, 0.56, 7.28], "N55": [7.7, 9.5, 9.67], "O65": [0.93, 2.69, 9.26], "O66": [9.69, 0.4, 9.59], "O80": [10.19, 2.8, 6.7], "O96": [12.31, 1.47, 0.79], "O99": [2.28, 2.35, 6.55]}}, {"charge": "0", "unpaired_electrons": 0, "carriers": "on or beside the defect", "lowest_of_the_charges_tried_at_fermi_levels": "above 2.53 eV", "formation_energy_in_hse06_ev": 6.0, "formation_energy_in_r2scan_ev": 6.23, "O_atoms_that_moved_over_1.2_angstrom_and_may_have_moved_the_defect": 1, "shortest_new_or_shortened_unbridged_contacts_between_the_films_cations": ["Al12–Al43 at 2.78 Å"], "other_minima": [{"uncorrected_energy_over_this_in_hse06_ev": 0.43, "unpaired_electrons": 0}], "unpaired_electrons_tried_in_either_method": [0, 2], "starts": {"HSE06": 2, "r²SCAN": 46}, "largest_force_ev_per_angstrom": 0.017, "relaxed_positions_of_atoms_that_moved_over_0.15_angstrom": {"Al12": [0.01, 1.54, 10.54], "Al43": [10.13, 10.15, 1.79], "O66": [9.78, 1.0, 8.92], "O96": [12.33, 1.49, 0.81]}}, {"charge": "−1", "unpaired_electrons": 1, "carriers": "on or beside the defect", "formation_energy_in_hse06_ev": 10.26, "formation_energy_in_r2scan_ev": 9.8, "correction_included_in_hse06_ev": 0.25, "O_atoms_that_moved_over_1.2_angstrom_and_may_have_moved_the_defect": 1, "shortest_new_or_shortened_unbridged_contacts_between_the_films_cations": ["Al12–Al43 at 2.62 Å"], "atoms_with_most_spin": [{"atom": "Al45", "spin": 0.2, "from_where_the_vacancy_was_made_angstrom": 4.1, "bonds": "N at 1.75, N at 1.89, N at 1.95 Å"}, {"atom": "Al12", "spin": 0.16, "from_where_the_vacancy_was_made_angstrom": 2.0, "bonds": "O at 1.84, O at 1.86, O at 1.94, Al at 2.62 Å"}, {"atom": "Al43", "spin": 0.16, "from_where_the_vacancy_was_made_angstrom": 3.2, "bonds": "O at 1.77, N at 1.88, N at 1.90, Al at 2.62 Å"}], "unpaired_electrons_tried_in_either_method": [1], "starts": {"HSE06": 1, "r²SCAN": 34}, "largest_force_ev_per_angstrom": 0.014, "relaxed_positions_of_atoms_that_moved_over_0.15_angstrom": {"Al12": [-0.11, 1.46, 10.67], "Al43": [10.05, 10.22, 1.85], "N51": [9.49, 8.57, 1.16], "O66": [9.75, 1.1, 8.94], "O96": [12.29, 1.49, 0.78]}}, {"charge": "−2", "unpaired_electrons": 0, "carriers": "on or beside the defect", "formation_energy_in_hse06_ev": 14.43, "formation_energy_in_r2scan_ev": 13.39, "correction_included_in_hse06_ev": 0.88, "O_atoms_that_moved_over_1.2_angstrom_and_may_have_moved_the_defect": 1, "shortest_new_or_shortened_unbridged_contacts_between_the_films_cations": ["Al12–Al43 at 2.71 Å", "Al12–Al19 at 2.85 Å"], "unpaired_electrons_tried_in_either_method": [0], "starts": {"HSE06": 1, "r²SCAN": 20}, "largest_force_ev_per_angstrom": 0.009, "relaxed_positions_of_atoms_that_moved_over_0.15_angstrom": {"Al9": [10.04, 6.9, 1.58], "Al12": [0.1, 1.49, 10.53], "Al16": [2.29, 0.19, 1.5], "Al19": [2.75, 2.5, 0.34], "Al20": [0.79, 1.89, 7.58], "Al24": [0.4, 4.21, 9.96], "Al31": [7.95, 0.42, 8.99], "Al37": [4.36, 1.37, 2.85], "Al43": [10.09, 10.29, 1.83], "Al45": [9.66, 9.48, 9.85], "N51": [9.54, 8.67, 1.03], "N55": [7.74, 9.52, 9.64], "O65": [0.79, 2.72, 9.06], "O66": [9.72, 0.46, 9.25], "O70": [4.9, 3.29, 2.92], "O91": [3.42, 9.58, 7.96], "O95": [2.19, 3.43, 4.0], "O96": [13.38, 1.81, 2.0], "O111": [4.01, -0.22, 2.09]}}]}